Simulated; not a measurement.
{"formula": "Mn5Sn7", "space_group": "I4mm", "property": "surface energy and work function", "of": {"face": "(1 0 1)", "terminations": ["2 Sn, with Sn at 0.80 Å beneath it as cut", "Mn, with Sn at 0.23 Å beneath it as cut"]}, "method": {"name": "r²SCAN on a slab", "program": "dft", "known_error": "In our r²SCAN tests on four faces of Fe and Ni, work functions were 0.25 to 1.0 eV too low, and Fe's mean surface energy matched measurement; other magnets' are untested."}, "notes": ["The slab was started in the crystal's magnetic order, and no other was tried at the face.", "The surface stress is rough: in our test on one face of a metal, it went from 0.8 to 1.9 N/m with the mesh and the thickness.", "The moments are sizes, for each element's outermost atoms, however deep those lie. Each is within a sphere whose radius is about 0.4 of its atom's shortest bond, so a change in that bond at the face changes the value by that alone.", "The cut breaks 18.7 Mn–Sn (2.66 to 2.94 Å) and 10.4 Sn–Sn (3.17 to 3.42 Å) bonds per nm², for the two new faces together.", "The slab's two sides differ, so its energy and stress are their means, and any pair of numbers is in the order of the terminations.", "The slab is bare and stoichiometric. A learned potential (PET-OMat) chose its cut and starting positions, from which r²SCAN relaxed it, with its middle held. A reconstruction may have been missed, and no other thickness was tried.", "The values leave out spin–orbit coupling.", "The remaining notes are on the crystal's structure and ground state.", "r²SCAN puts grey tin, the reference for Sn, about 0.1 eV per atom too far below white tin, the metal (against the real difference in Mehl et al., arXiv:2010.07168). So a metal's formation energy can be about 0.1 eV too high for each Sn atom, as our fit to measured intermetallics also finds, with a wide scatter. That changes its energy above the hull only where elemental Sn is a competing phase.", "A non-collinear magnetic order, of which none was calculated, may be lower.", "r²SCAN can give a metal moments that are too large, or that the real one lacks, and can choose the wrong order.", "r²SCAN's large moments on Mn made several metals' volumes over 5% too large in our tests."], "caution": "The crystal's structure or ground state is in some doubt; see the notes after the results.", "values": {"mean_surface_energy_J_per_m2": 0.73, "work_function_eV": [4.44, 4.26], "mean_tensile_surface_stress_averaged_over_directions_N_per_m": 0.9, "outer_atoms_move_out_from_slab_middle_A": [{"Sn": -0.05}, {"Mn": -0.21}], "moment_within_spheres_of_topmost_atoms_μB": [{"Mn": 4.05}, {"Mn": 3.93}], "their_moment_within_spheres_in_the_crystal_μB": [{"Mn": 3.65}, {"Mn": 3.32}]}, "structure": {"cell": {"a": 8.767, "c": 6.633}, "sites": [["Mn", "2a", 0, 0, 0], ["Mn", "8d", 0.2267, 0, 0.2991], ["Sn", "2a", 0, 0, 0.5994], ["Sn", "4b", 0, 0.5, 0.043], ["Sn", "8c", 0.2157, 0.2157, 0.9664]], "relaxed_in": "r²SCAN", "starting_structure": "a calculated one from the Alexandria database", "slab": {"atoms": 24, "thickness_A": 10.6, "surface_cell": {"a": 7.03, "b": 7.03, "gamma": 77.1}}}, "ground_state": {"method": "r²SCAN", "program": "dft", "energy_above_hull_meV_per_atom": 79, "magnetic_order": "ferrimagnetic", "kind_of_order_is_decided_in_this_method": false}, "notes_on_the_results": {"notes": ["Another cut of this face gives 0.71 J/m², as the mean of its two sides.", "The remaining notes are on the crystal's structure and ground state.", "The magnetic order is undecided, since the lowest states are too close to rank with confidence."]}, "run_times": {"this_property": ["The learned potential PET-OMat, first guess at the structure, which DFT may not use (12 atoms): 12 s on 4 vCPUs (AMD EPYC).", "The learned potential PET-OMat, screening and relaxations of candidate slabs, 4 runs (at most 96 atoms): from 55 s (1 face) to 3.4 min (12 faces) on 16 vCPUs, summing to 6.5 min.", "r²SCAN relaxation in a fixed cell, 5 runs (spin-polarised, cell with vacuum): from 64 s (24 atoms, 36 k-points, 5 steps) to 15 min (72 atoms, 15 k-points, 10 steps) on 16 vCPUs, summing to 34 min.", "r²SCAN single point, 7 runs (spin-polarised): from 62 s (24 atoms, 64 k-points, cell with vacuum) to 8.3 min (48 atoms, 35 k-points, cell with vacuum) on 16 vCPUs, summing to 29 min.", "r²SCAN single point (12 atoms, 832 k-points, spin-polarised): 5.1 min on 4 vCPUs (Intel Xeon 6975P-C).", "r²SCAN single point, 3 runs (spin-polarised): from 2.6 min (12 atoms, 945 k-points) to 3.5 min (24 atoms, 495 k-points) on 16 vCPUs (AMD EPYC), summing to 9.5 min.", "r²SCAN single point (36 atoms, 63 k-points, spin-polarised, cell with vacuum): 8 s on one H100 GPU.", "r²SCAN relaxation in a fixed cell (36 atoms, 30 k-points, spin-polarised, cell with vacuum, 7 steps): 10 s on one H100 GPU.", "Together these used 21 vCPU-hours and 19 s of an H100.", "These runs were for 6 cuts of its faces together."]}}